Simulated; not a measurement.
{"material": "amorphous Si₇₃H₁₆B₁₁ at 2.262 g/cm³", "nominal_atomic_percent": {"B": 11.0, "H": 16.0, "Si": 73.0}, "how_its_cells_were_made": "Learned potentials (NEPs) cooled 6 melts of about 111 atoms (starting temperature 2200 to 2500 K) at 5.4 to 88 K/ps, at the stated density. Of several coolings of each, the amorphous one of lowest energy was annealed by the learned potential PET-MAD. The amorphous ones were 6 from NEP89. VASP, in r²SCAN+rVV10 without spin, then relaxed each glass's atoms at 0 K. Springs hindered gas molecules from forming while it was hot. The density is an input. So fast a quench leaves far more dangling bonds than a real film has, and the composition may really crystallise or unmix.", "cells": 6, "density": {"method": "It's an input.", "g_per_cm3": 2.26}, "pressure": {"method": "The static pressure at that density, in r²SCAN+rVV10 by our DFT code.", "known_error": "It was within 1.5 GPa of VASP's in 19 films. It depends on the quench, and isn't a prediction of a deposited film's stress.", "gpa": 1.4}, "thermal_conductivity": {"method": "Calculated by the harmonic theory of Allen and Feldman, in r²SCAN+rVV10 without spin, by our plane-wave PAW DFT code. That relaxed each cell's atoms again at its volume, to 0.003 eV/Å, and found its force constants by perturbation theory, at 500 eV and the k-point (¼, ¼, ¼). They were interpolated to 4×4×4 wavevectors, with the long-ranged forces of the Born charges. Those forces are left out in cells 1, 2, 5 and 6, where the filled and empty levels at that k-point, which may be a defect's, lie within 0.5 eV, and the levels there are smeared by 0.05 eV. A mode's diffusivity sums its couplings to the others by the heat flux, and we gave that sum's delta function a Gaussian's standard deviation of 1.1 to 1.2 meV, which is four spacings of the lower half of the modes. The modes have Bose–Einstein statistics, and the structure is frozen at every temperature. Anharmonicity, the long free paths of sound waves, any electrons' heat and a film's interfaces are left out.", "known_error": "It failed its check, and can read far too low. For 17 films of silicon nitride, silicon and carbon at room temperature, it gave a median 0.7 of the measured value, and 0.4 to 1.0 for eight in ten. It told them apart no better than one constant does. Hydrogenated silicon came out at a third of the measured value, and a bulk diamond-like carbon at under a tenth. Three carbon films read 0.8 to 1.5 at room temperature, and 0.4 to 0.9 at 100 K.", "numerical_tests": "In tests on ten networks' cells, more k-points moved the value at 300 K by 1% or less, and the Born charges' forces by up to 3%. Twice the atoms raised silicon's by 11%. VASP's force constants, with our own sum, agreed within about 1% in one cell.", "cautions": ["Some of these results are doubtful; see the notes after them."], "at_300_k_w_per_m_k": 0.67, "its_standard_error_over_the_cells": 0.02, "by_cell_at_300_k_w_per_m_k": {"1": 0.649, "2": 0.667, "3": 0.645, "4": 0.628, "5": 0.725, "6": 0.707}, "thermal_diffusivity_at_300_k_mm2_per_s": 0.368, "by_temperature_w_per_m_k": {"100 K": 0.409, "150 K": 0.532, "200 K": 0.602, "250 K": 0.644, "300 K": 0.67, "400 K": 0.7, "500 K": 0.715, "600 K": 0.723}, "notes_on_the_results": {"cautions": ["In every cell, halving or doubling the Gaussian changes the value at 100 K by 11 to 15%."]}}, "minimum_thermal_conductivity": {"method": "Cahill and Pohl's formula, for comparison, with the speeds of sound from Voigt's averages of VASP's r²SCAN+rVV10 elastic constants. For those a learned potential proposed how the ions follow a strain.", "known_error": "For 17 films, the value at 300 K was a median 0.75 of the measured one, and 0.55 to 1.5 for eight in ten. It told them apart no better than one constant does.", "longitudinal_and_transverse_speeds_km_per_s": [7.66, 4.35], "at_300_k_w_per_m_k": 1.2, "at_high_temperature_w_per_m_k": 1.4}, "thermodynamics": {"method": "Our harmonic sums over the same r²SCAN+rVV10 modes of our DFT code, at constant volume.", "known_error": "They weren't checked against measurements. They leave out anharmonicity, expansion, the glass transition and the configurational entropy.", "heat_capacity_j_per_g_k": {"100 K": 0.308, "150 K": 0.485, "200 K": 0.626, "250 K": 0.73, "300 K": 0.806, "400 K": 0.904, "500 K": 0.962, "600 K": 0.999}, "vibrational_entropy_at_300_k_j_per_k_and_mole_of_atoms": 17.2, "zero_point_energy_mev_per_atom": 90.2}, "vibrations": {"method": "Our sums over the same harmonic r²SCAN+rVV10 modes and Allen–Feldman diffusivities of our DFT code, with the cells pooled. A participation ratio is 1 where all atoms share a mode's energy equally.", "known_error": "They weren't checked against measurements. In four cells of various glasses, VASP's wavenumbers agreed within about 5 cm⁻¹ (root mean square). So small a cell describes the lowest band poorly, and overstates a localised mode's participation ratio.", "columns": ["per cent of the modes", "their mean diffusivity in mm²/s", "per cent of the conductivity at 300 K", "their mean participation ratio at Γ", "per cent of the infrared intensity at Γ, by the Born charges of cells 3 and 4"], "by_wavenumber_per_cm": {"0 to 200": [26.3, 0.65, 63.8, 0.45, 7.6], "200 to 400": [24.8, 0.356, 28.9, 0.38, 12.1], "400 to 600": [29.6, 0.09, 7.0, 0.24, 18.6], "600 to 800": [9.6, 0.018, 0.3, 0.05, 30.2], "800 to 1000": [3.2, 0.004, 0.0, 0.03, 8.3], "1000 to 1200": [0.8, 0.0, 0.0, 0.02, 1.8], "1200 to 1400": [0.1, 0.0, 0.0, 0.01, 0.3], "1400 to 1600": [0.1, 0.0, 0.0, 0.01, 0.0], "1800 to 2000": [0.1, 0.0, 0.0, 0.01, 0.0], "2000 to 2200": [1.8, 0.001, 0.0, 0.01, 10.8], "2200 to 2400": [1.0, 0.0, 0.0, 0.01, 0.7], "2400 to 2600": [2.2, 0.001, 0.0, 0.01, 9.3], "2600 to 2800": [0.2, 0.0, 0.0, 0.01, 0.1]}}, "run_times": ["r²SCAN+rVV10 relaxation, perturbation theory and Allen–Feldman sums in our DFT code, 4 runs (111 to 112 atoms): 1,321 to 2,094 s each on 16 vCPUs (AMD EPYC).", "r²SCAN+rVV10 relaxation, perturbation theory with a field and Allen–Feldman sums in our DFT code, 2 runs (111 atoms): 1,457 to 1,596 s each on 16 vCPUs (AMD EPYC)."]}